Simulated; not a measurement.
{"property": "capture of carriers at a defect's level", "host": "monoclinic HfO₂", "formula": "HfO2", "space_group": "P2_1/c", "defect": "As on a site of O", "symbol": "As_O", "level": "(+3/+2)", "lies_on": "site 2 of O's 2 kinds (3 Hf at a mean 2.08 Å in the crystal)", "method": "Every value is calculated by DFT, and not measured, in our plane-wave PAW DFT code. Each is under its method's name: the screened hybrid HSE06; DD-r²SCAN, which is r²SCAN with a share of 1/ε∞ = 0.22 of unscreened exact exchange; the middle-range hybrid HISS; or plain r²SCAN, whose gap is too narrow. The cell has 144 sites, on r²SCAN's lattice, with one mean-value k-point and smooth cutoffs centred on 510 eV (HSE06 and HISS) and 540 eV (DD-r²SCAN and r²SCAN). Each charge's start came from a search of many sites, shapes and spins in r²SCAN and HSE06. HSE06 relaxed those starts. To find two states that a downhill path joins, one charge's structure is then given the other charge and relaxed. Each method relaxed both states at those spins, and followed each along the line through the minima, with closed shells kept unpolarised. Lower electronic states were searched for at both minima's structures, and not at the other points. The points take a looser SCF tolerance than the default, which moved a test's energy by under 0.2 meV. Where the carrier leaves its orbital on the defect, the difference of the two curves is extended as a straight line. Levels have Kumagai and Oba's correction (Phys. Rev. B 89, 195205), and count from that method's own band edges. The ions beyond the cell are added, as a second vibration that a point charge displaces, to the relaxation energies, Huang–Rhys factors, light, barriers and cross-sections. Cross-sections follow Alkauskas, Yan and Van de Walle (Phys. Rev. B 90, 075202), on each method's anharmonic curves. All take HSE06's electron–phonon coupling with the bands within 26 meV of the edge, uncorrected for the cell's charge, and a point charge's Sommerfeld factor at HSE06's harmonic mean mass. That analysis is by our own code. There is no spin–orbit coupling, dispersion term, vibrational entropy or narrowing of the gap by vibrations.", "lab_check": {"result": "This kind missed most of the marks that were set before it was compared with measurements. Only its levels passed. The figures are HSE06's, mostly for Si, Ge and GaN, and no gate oxide or silicon nitride was checked.", "levels": "Passed in HSE06 and DD-r²SCAN, and missed in the other two. 55 of 57 were found, and missed by 0.13 eV on average (10% of the gap), and by up to 0.67. DD-r²SCAN's missed by 0.13, HISS's by 0.18 and r²SCAN's by 0.28. Differences within a host missed by 0.14 eV, which is 90% of their mean size, though those over 0.2 eV had the right sign in 93% of pairs. The only three in oxides (Ga₂O₃ and ZnO) were all about 0.4 eV too shallow (34 to 71% of their depth). HSE06's gaps of GaN and AlN are 8% too narrow, and the other hybrids' 5 to 16% too wide. Oxides' gaps may be further off.", "relaxation_energies": "Missed. 20 were too large by 0.17 eV on average (53% of the measured mean), as an offset and not a factor, and the other hybrids' were larger still. In GaN about 0.07 eV of that comes from how the measured ones are defined. Changes within a host were good to 28%, and those over 0.1 eV had the right sign in 96% of pairs. Ten phonon energies were 37% too low, largely as they leave out the ions beyond the cell.", "light": "Missed. All 16 energies were too low, by 0.45 eV on average (17%; DD-r²SCAN's missed by 12% and HISS's by 11%) and by up to 1.3 in ZnO, though changes over 0.2 eV within a host all had the right sign. Ten widths in GaN were within 11% on average, but their order was unreliable.", "cross_sections": "Missed badly. 30 of 44 got a value. The 16 that release under three times their relaxation energy were off by a median factor of 10, and by up to 10⁵. The other 14 were off by a median factor of about 6,000, and by up to 10¹⁰ or more, nearly all too low, as were all 7 at attractive centres.", "barriers": "Missed. The cross-sections' own had a value for only 11, which missed by 0.02 eV on average, or as much as their size. Of the 16 classical barriers on the curves, 8 were under 0.1 eV, and the rest were 0.12 to 2.3 eV. So a high barrier or a small cross-section here doesn't show that the real capture is slow."}, "known_error": "A random sample, of 69 levels of 25 defects, was repeated in HSE06 in a cell about twice as large, at one k-point. In gaps over 2 eV the levels moved by 0.3% of the gap on average, the relaxation energies by 1.5% of their mean and the barriers by 5% of theirs. In narrower gaps those were 1.3%, 7% and 27%, the last mostly in a few cases. Cross-sections typically moved under twofold, but at worst by over 10⁵ (in Ge). By the later, fuller set of those repeats, about one in nine distances between the minima, and one in seven Huang–Rhys factors, moved by 10% or more. Searching 26 crossings in all coordinates changed their barriers by about 20% of their mean, and lowered 5 by over 0.1 eV. In a small cell, VASP's HSE06 repeated 172 sums of the two relaxation energies to 0.3% of their mean in the wider gaps, and to 0.5% in the narrower. In one more it ended in another electronic state, and was 55% higher. A barrier that rests on an extended curve is rough. Searching 47 defects again, with three times the random moves, found a state that was over 0.1 eV lower at 5 of their 154 stable charges (3%), all in oxides.", "definitions": "Q is the mass-weighted distance along the straight line from the higher charge's minimum (x = 0) to the lower's (x = 1). A charge's relaxation energy is its energy at the other's structure above its own minimum. Its phonon energy is from the cell's curvature along Q about that minimum, and its Huang–Rhys factor counts the phonons in its relaxation. A barrier on the curves is the least classical energy at which the two states meet, with the carrier at its band's edge. Tunnelling or a crossing off the line can make a real activation energy far lower, and a repulsive centre's field adds to it. Marcus's is (released − λ)²/4λ, for the mean relaxation energy λ, where the two are within twofold. A capture is inverted if it releases more than the final charge's relaxation energy. Light's energies are vertical ones, between the level and that band's edge. They're given where they lie in the gap and both charges keep the carrier on the defect, and don't show that it glows. A width is at half height, for a Gaussian. It takes one vibration along the line for all those in the cell, and so is narrower than they would give wherever soft and stiff ones both take part. A cross-section is for direct capture by many phonons alone, into one final structure, and is the coefficient over √(3kT/m), with the density-of-states mass. It leaves out capture through excited or hydrogen-like states, other vibrations, Auger capture and light, so a real one can be far larger. The carrier is taken to be in its band, though many oxides trap holes by themselves. A host's atom between the sites, with an empty site beside it, has sometimes just swung aside by about 1 Å, with its bonds whole. A small v is a vacancy.", "notes_with_values_in_HSE06_unless_they_name_another_method": ["In this host HSE06 traps a hole with no defect, about 0.11 eV from its band's edge. So a defect binds one only by as much as its level is deeper than that.", "Some of these results are doubtful; see the notes after them."], "band_gap_eV": {"HSE06": 5.72, "DD-r²SCAN": 6.58, "HISS": 6.58, "r²SCAN": 4.59}, "level_above_valence_band_eV": {"HSE06": 2.64, "DD-r²SCAN": 3.0, "HISS": 3.19, "r²SCAN": 1.78}, "distance_between_the_minima_u½Å": {"HSE06": 5.75, "DD-r²SCAN": 5.77, "HISS": 5.74, "r²SCAN": 5.67}, "longest_move_of_an_atom_Å": {"HSE06": 0.49, "DD-r²SCAN": 0.51, "HISS": 0.51, "r²SCAN": 0.48}, "part_of_each_relaxation_energy_from_ions_beyond_the_cell_eV": 0.28, "states": [{"charge": 3, "net_spin_μB": 0, "structure_in_HSE06": "One As lies between the sites, with 3 O at 1.83 to 2.33 Å and 3 Hf at 2.67 to 2.79 Å. A 3-fold site of O is empty, 1.67 Å from the As.", "relaxation_energy_eV": {"HSE06": 1.46, "DD-r²SCAN": 1.55, "HISS": 1.65, "r²SCAN": 1.27}, "phonon_energy_meV": {"HSE06": 35, "DD-r²SCAN": 36, "HISS": 38, "r²SCAN": 32}, "Huang_Rhys_factor": {"HSE06": 37.0, "DD-r²SCAN": 38.0, "HISS": 40.0, "r²SCAN": 34.0}}, {"charge": 2, "net_spin_μB": 1, "structure_in_HSE06": "One As lies between the sites, with 2 O at 1.91 to 2.25 Å and 3 Hf at 2.56 to 2.83 Å. A 3-fold site of O is empty, 1.52 Å from the As.", "relaxation_energy_eV": {"HSE06": 1.79, "DD-r²SCAN": 1.87, "HISS": 1.92, "r²SCAN": 1.74}, "phonon_energy_meV": {"HSE06": 24, "DD-r²SCAN": 24, "HISS": 25, "r²SCAN": 24}, "Huang_Rhys_factor": {"HSE06": 67.0, "DD-r²SCAN": 68.0, "HISS": 69.0, "r²SCAN": 65.0}}], "electron_capture": {"reaction": "As_O(+3) + e⁻ → As_O(+2)", "centre": "attractive", "energy_released_eV": {"HSE06": 3.08, "DD-r²SCAN": 3.58, "HISS": 3.39, "r²SCAN": 2.81}, "Marcus's_barrier_eV": {"HSE06": 0.33, "DD-r²SCAN": 0.51, "HISS": 0.36, "r²SCAN": 0.28}, "emitted_light_eV": {"HSE06": 1.3, "DD-r²SCAN": 1.7, "HISS": 1.46, "r²SCAN": 1.06}, "its_width_at_0_K_eV": {"HSE06": 0.45, "DD-r²SCAN": 0.45, "HISS": 0.45, "r²SCAN": 0.45}, "absorbed_light_that_frees_the_carrier_eV": {"HSE06": 4.54, "DD-r²SCAN": 5.12, "HISS": 5.04, "r²SCAN": 4.07}, "doubts_on_the_cross_section": "With the coupling at As_O(+3) instead, HSE06 gives 8.4e-21 cm². An attractive centre often captures much faster through its hydrogen-like states.", "direct_multiphonon_cross_section_at_300_K_cm²": {"HSE06": 2e-18, "DD-r²SCAN": 7.5e-22, "HISS": 9.3e-20, "r²SCAN": 1.1e-16}, "its_range_among_the_hybrids_in_decades": 3.4, "in_HSE06": {"coupling_eV_per_u½Å": 0.025, "coupling_taken_at": "As_O(+2)", "Sommerfeld_factor_at_300_K": 31.0, "coefficient_at_300_K_cm³_per_s": 1.9e-11, "cross_section_cm²": {"150 K": 1.5e-18, "450 K": 4.7e-18}, "its_activation_energy_near_300_K_eV": 0.04}}, "hole_capture": {"reaction": "As_O(+2) + h⁺ → As_O(+3)", "centre": "repulsive", "energy_released_eV": {"HSE06": 2.64, "DD-r²SCAN": 3.0, "HISS": 3.19, "r²SCAN": 1.78}, "barrier_on_the_curves_eV": {"DD-r²SCAN": "not found, as the level stops moving"}, "Marcus's_barrier_eV": {"HSE06": 0.16, "DD-r²SCAN": 0.25, "HISS": 0.27, "r²SCAN": 0.01}, "emitted_light_eV": {"HSE06": 1.18, "DD-r²SCAN": 1.46, "HISS": 1.54, "r²SCAN": 0.51}, "its_width_at_0_K_eV": {"HSE06": 0.4, "DD-r²SCAN": 0.41, "HISS": 0.41, "r²SCAN": 0.4}, "absorbed_light_that_frees_the_carrier_eV": {"HSE06": 4.42, "DD-r²SCAN": 4.88, "HISS": 5.11, "r²SCAN": 3.52}, "doubts_on_the_cross_section": "A point charge overstates the repulsion of so heavy or weakly screened a carrier.", "direct_multiphonon_cross_section_at_300_K_cm²": {"HSE06": "under 1e-24", "HISS": "under 1e-24", "r²SCAN": "under 1e-24"}, "in_HSE06": {"coupling_eV_per_u½Å": 0.0001, "coupling_taken_at": "As_O(+3)", "Sommerfeld_factor_at_300_K": 6.9e-06}}, "agreement_between_methods": {"the_level_lies": {"in the gap's lower half": "HSE06, DD-r²SCAN, HISS and r²SCAN"}, "the_lower_barrier_on_the_curves_is": {"the hole's": "HSE06 and r²SCAN", "the electron's": "HISS"}, "the_electron's_capture_is": {"inverted": "HSE06, DD-r²SCAN, HISS and r²SCAN"}, "the_hole's_capture_is": {"inverted": "HSE06, DD-r²SCAN, HISS and r²SCAN"}, "range_of_λ_among_the_hybrids_as_percent_of_its_mean": 10}, "atoms_in_HSE06": {"orbital_that_takes_the_carrier": "By Löwdin's projections at x = 0.4 and one k-point, which can make like atoms differ, it has 42% on As1 (mostly p), 11% on Hf3 (mostly d), 10% on Hf2 (mostly d) and 9% on O2 (mostly p), and 2% on the half of the atoms that is furthest from the defect.", "bonds_and_near_distances_that_change_most_Å_from_+3_to_+2": ["O2–As1 1.912 → 2.787", "O2–Hf5 2.906 → 2.281", "O6–As1 2.616 → 2.251", "Hf3–As1 2.705 → 2.560", "Hf6–O10 2.363 → 2.256", "O11–Hf7 2.163 → 2.057"], "columns": "atom | place at x = 0, in Å from the defect's middle | move to x = 1, in Å | moments at x = 0 and 1, in μB | Bader charges likewise", "nearest_atoms": ["As1 | 0.50 -0.67 -0.04 | -0.30 0.05 -0.31 | 0.00 0.46 | 0.65 0.12", "O1 | -0.16 -1.99 1.05 | 0.09 0.07 -0.03 | 0.00 0.06 | -1.31 -1.32", "O2 | 1.55 0.09 1.37 | 0.32 0.20 0.32 | 0.00 0.04 | -1.35 -1.41", "Hf1 | -1.29 1.38 -1.95 | -0.05 0.04 0.01 | 0.00 0.01 | 2.75 2.73", "Hf2 | 1.40 1.96 0.28 | 0.01 -0.10 0.05 | 0.00 0.11 | 2.67 2.66", "O3 | 2.38 0.35 -0.97 | 0.12 -0.06 0.02 | 0.00 0.03 | -1.38 -1.39", "O4 | -2.65 0.23 -0.79 | -0.09 0.01 -0.02 | 0.00 0.01 | -1.42 -1.42", "Hf3 | -2.02 -0.93 0.90 | 0.00 0.00 -0.02 | 0.00 0.08 | 2.65 2.61", "O5 | 0.44 2.40 -1.49 | 0.00 -0.04 0.02 | 0.00 0.01 | -1.37 -1.37", "O6 | -0.06 -0.16 -2.54 | 0.02 0.05 0.01 | 0.00 0.06 | -1.36 -1.34", "O7 | -0.95 -0.12 2.51 | 0.02 0.03 -0.03 | 0.00 0.01 | -1.37 -1.37", "Hf4 | 1.69 -1.29 -2.35 | 0.05 0.01 0.02 | 0.00 0.01 | 2.72 2.69", "O8 | 0.52 -2.90 -1.66 | 0.03 -0.02 -0.02 | 0.00 0.04 | -1.36 -1.35", "O9 | 0.02 3.18 1.05 | 0.00 -0.04 0.01 | 0.00 0.00 | -1.35 -1.36", "O10 | 2.38 2.71 1.95 | 0.02 0.10 -0.01 | 0.00 0.01 | -1.41 -1.40", "O11 | 4.02 -0.18 2.58 | 0.14 -0.03 0.06 | 0.00 0.00 | -1.37 -1.36", "Hf5 | 3.09 1.39 3.47 | -0.06 -0.07 -0.11 | 0.00 0.01 | 2.77 2.78", "Hf6 | 3.51 4.41 0.76 | -0.02 -0.02 0.00 | 0.00 0.00 | 2.76 2.77", "Hf7 | 5.86 -1.26 2.92 | 0.03 -0.02 0.00 | 0.00 0.00 | 2.79 2.78"]}, "curves_in_HSE06": {"columns": "x | Q in u½Å | the cell's energy in eV above its own minimum, of As_O(+3) | of As_O(+2). Brackets mark a point that the curve leaves out, as one charge's electrons are changing their state there or before it, and a dash one that wasn't obtained.", "points": ["-0.51 | -2.91 | 2.680 | (4.937)", "-0.41 | -2.35 | 1.460 | 3.641", "-0.30 | -1.71 | 0.625 | 2.683", "-0.23 | -1.32 | 0.334 | 2.299", "0.00 | 0.00 | 0.000 | 1.502", "0.20 | 1.15 | 0.124 | 1.030", "0.40 | 2.30 | 0.371 | 0.617", "0.60 | 3.45 | 0.638 | 0.292", "0.80 | 4.60 | 0.900 | 0.079", "1.00 | 5.75 | 1.174 | 0.000", "1.27 | 7.31 | 1.676 | 0.187", "1.47 | 8.47 | 2.287 | 0.651", "1.66 | 9.54 | 3.191 | 1.461", "1.83 | 10.52 | 4.470 | 2.672"]}, "host_crystal": {"primitive_cell_Å": ["5.1136 0.0000 -0.0068", "0.0000 5.1816 0.0000", "-0.8647 0.0000 5.2237"], "supercell_matrix": [[-1, 2, -1], [1, 2, 1], [2, -1, -1]], "nearest_image_Å": 12.4, "means_over_directions_in_r²SCAN": {"optical_permittivity": 4.55, "static_permittivity": 17.6, "mean_longitudinal_optical_phonon_meV": 83}, "masses_of_one_band_and_valley_in_HSE06": {"electron": {"density_of_states": 1.6, "harmonic_mean": 1.3}, "hole": {"density_of_states": 3.1, "harmonic_mean": 2.7}}}, "notes_on_the_results": {"notes_with_values_in_HSE06_unless_they_name_another_method": ["This As_O(+3) lies 0.67 eV above the lowest that was found at that charge, which lies on site 1 of O's 2 kinds (4 Hf at a mean 2.20 Å in the crystal). The level between the two charges' lowest states, which needs a change of site, is at 3.31 eV from the valence band's edge.", "In As_O(+3), As has left its site.", "In As_O(+2), As has left its site.", "As_O(+2) is never the lowest charge (a negative U), by at least 0.30 eV: +3 and +1 are equal at 3.01 eV from the valence band's edge, though their lowest states and its own aren't all on one kind of site.", "In DD-r²SCAN the level stops moving along the line before it reaches the valence band. An excited state, which an extended curve may follow, or other motions could still take it there, so this doesn't show that holes are captured slowly."]}, "run_times": ["HSE06 relaxation and search for lower electronic states in our DFT code, 4 runs (144 atoms): 27 to 39 s each on one H200.", "HSE06 in our DFT code: both charges' relaxations, the points of both curves, and the searches for lower electronic states (144 atoms): 242 s on one H200.", "HSE06 relaxation of the perfect supercell, and band edges in the primitive cell, in our DFT code (144 atoms): 19 s on one H200.", "HSE06 electron–phonon couplings with the band edges in our DFT code (144 atoms): 158 s on one H200.", "DD-r²SCAN in our DFT code: both charges' relaxations, the points of both curves, and the searches for lower electronic states (144 atoms): 308 s on one H200.", "DD-r²SCAN relaxation of the perfect supercell, and band edges in the primitive cell, in our DFT code (144 atoms): 17 s on one H200.", "HISS in our DFT code: both charges' relaxations, the points of both curves, and the searches for lower electronic states (144 atoms): 436 s on one H200.", "HISS relaxation of the perfect supercell, and band edges in the primitive cell, in our DFT code (144 atoms): 49 s on one H200.", "r²SCAN in our DFT code: both charges' relaxations, the points of both curves, and the searches for lower electronic states (144 atoms): 1,329 s on 32 vCPUs (AMD EPYC).", "r²SCAN relaxation of the perfect supercell, and band edges in the primitive cell, in our DFT code (144 atoms): 20 s on 32 vCPUs (AMD EPYC)."]}